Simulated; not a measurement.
{"compound": "Hf2(dmap)2(OiPr)6", "formula": "C28H66Hf2N2O8", "g_per_mol": 915.8, "ligands_with_charges_guessed_from_their_bond_lengths": {"dmap": "CN(C)CC(C)[O-], bound by 1 N and 1 O to 2 metal atoms in the start", "OiPr": "CC(C)[O-], bound 5 by 1 O, 1 by 1 O to 2 metal atoms in the start"}, "crystal": "This packing is hypothetical. The start is the measured structure of Zr2(dmap)2(OiPr)6 (at 203 K, Fleeting et al., 1999, doi:10.1039/a901666j; COD 7027342), with its Zr replaced by Hf. A real crystal of the compound, if there is one, may pack or join in another way, which would probably make it less volatile. Some of its sites were disordered, and only one of each was kept. As it's used here, it's in P-1 and is made of molecules, with 2 C28H66Hf2N2O8 in a primitive cell.", "method": "Plane-wave PAW DFT in VASP 6.6.1, at 520 eV, without spin–orbit coupling. rev-vdW-DF2 relaxed the crystal, with its cell and in its starting symmetry unless a mode at Γ proved clearly unstable, and the free molecule. r²SCAN-D4, r²SCAN+rVV10 and, in all but the dearest crystals, PBE0-D4 are single points on those structures. The compound is taken to stay this crystal and to evaporate whole: melting, other crystal forms, the loss of a ligand and decomposition weren't calculated, so a value doesn't show that it can be sublimed. Each molecule is in a cube that keeps it over 9 Å from its images, with a dipole correction. The crystal's k-mesh is 2×2×1 for its energies, in a primitive cell of 10.0×12.3×17.4 Å, and repeats over at least 10.5 Å for its relaxation. PBE0's exact exchange is cut off at 7 Å in both phases. No other size of molecule was tried in the vapour. Its vibrations weren't calculated, so it has no vapour pressure, and the crystal's stability is untested.", "known_errors": ["In a check against measurements, rev-vdW-DF2 met our marks for enthalpies and temperatures, but missed our mark for changes between like compounds. They're mostly halides, carbonyls, cyclopentadienyls and β-diketonates, with no amide or alkoxide. Some vibrations, single points and gases' shapes were redone after its first scores.", "On 69 measured crystals the enthalpy's mean error was 13% in rev-vdW-DF2, 13% in r²SCAN-D4, 19% in r²SCAN+rVV10 and 11% in PBE0-D4, with biases of +8%, +3%, +17% and +3%. Part of that is the measurements', as two of one compound differ by 13% on average, in the 39 that have several. In rev-vdW-DF2 the change between 92 like pairs was off by 14 kJ/mol (81% of its mean size), with the right sign in 40 of the 53 changes of 10 kJ/mol or more.", "On 29, the kelvins at which a measured pressure is reached were off by 8%, 12%, 8% and 12%, in that order of methods, and the pressures by a mean 1.0, 1.6, 1.0 and 1.7 powers of ten. For the 16 metal-organics, hypothetical packings included, log10 of the calculated pressure over the measured one averaged +1.2, +1.9, +0.1 and +2.4, and 9 M(acac)3's entropies of sublimation were 12 to 20% too high, which r²SCAN+rVV10's high enthalpies offset.", "Hypothetical packings were off by 24% in 25 enthalpies and 15% in 6 temperatures, in rev-vdW-DF2. The worst temperature, ZrBr4's, was off by -44%.", "A second DFT program, our DFT code, repeated 44 early crystals' static energies on the same structures. It differed by a mean 1.5% in r²SCAN+rVV10, but was always lower in rev-vdW-DF2: by 4 to 7% for compounds with carbon, and by up to 18% for halides.", "In small crystals, 680 eV (six tested) or finer grids (five) moved the static energies by 0.6% at most. Another 3 Å on the least vacuum and the mesh's least repeat (eleven) moved them by up to 0.3%, or 2% in SbI3. A larger cell for the vibrations moved six crystals' entropies by up to 1.6%, and their lowest optical modes by up to 7%, but in 39 whose first cell had forces of over 0.04 eV/Å it moved the entropy by up to 6%, and in 17 of those a low mode by 10 to 58%. ", "For a random 30 early molecules of over 35 atoms, a longer search of the gas's shapes, from another seed, gained at most 0.6 kJ/mol (0.3% of the static energy). "], "spin": {"net_unpaired_electrons": "0", "about": "No other spin of the crystal's own molecule was calculated. The monomer's spin was chosen separately."}, "sublimation": [{"change": "Hf2(dmap)2(OiPr)6, crystal → Hf2(dmap)2(OiPr)6, gas", "static_energy_kJ_per_mol": {"rev-vdW-DF2": 164.0, "r²SCAN-D4": 139.8, "r²SCAN+rVV10": 171.8, "PBE0-D4": 128.8, "range": "43.0 kJ/mol, 28% of their mean size"}, "enthalpy_at_298_K_kJ_per_mol_guessed_as_2RT_less": {"rev-vdW-DF2": 159.0, "r²SCAN-D4": 134.9, "r²SCAN+rVV10": 166.8, "PBE0-D4": 123.9, "range": "42.9 kJ/mol, 29% of their mean size"}}, {"change": "1/2 Hf2(dmap)2(OiPr)6, crystal → HfC14H33NO4 (the monomer), gas", "static_energy_kJ_per_mol": {"rev-vdW-DF2": 167.7, "r²SCAN-D4": 155.1, "r²SCAN+rVV10": 180.8, "PBE0-D4": 141.0, "range": "39.8 kJ/mol, 25% of their mean size"}, "enthalpy_at_298_K_kJ_per_mol_guessed_as_2RT_less": {"rev-vdW-DF2": 162.7, "r²SCAN-D4": 150.2, "r²SCAN+rVV10": 175.8, "PBE0-D4": 136.1, "range": "39.7 kJ/mol, 25% of their mean size"}}], "parts_of_the_first_static_energy_kJ_per_mol": {"parting_the_rigid_molecules_in_rev-vdW-DF2": 170.9, "their_relaxing_in_the_gas_in_rev-vdW-DF2": -6.9, "the_D4_term_of_r²SCAN-D4": 104.2, "the_D4_term_of_PBE0-D4": 158.9}, "in_rev-vdW-DF2": {"mean_bonds_Å": {"relaxed_crystal": {"Hf–O": 2.09, "Hf–N": 2.51, "Hf to Hf (bridged, and perhaps no bond)": 3.256}, "gas": {"Hf–O": 2.092, "Hf–N": 2.501, "Hf to Hf (bridged, and perhaps no bond)": 3.256}}, "crystal": {"density_g_per_cm3": 1.666, "short_contacts_between_molecules_Å": {"H···H": 2.06, "C···H": 2.88, "C···C": 3.65}, "space_group": "P-1", "hall_symbol": "-P 1", "cell_Å_and_degrees": [9.995, 12.29, 17.246, 99.422, 104.263, 111.976], "fractional_sites": "Hf 0.9881 0.0680 0.2538; Hf 0.0550 0.3415 0.2356; O 0.1716 0.0462 0.3034; O 0.8757 0.9279 0.1534; O 0.8728 0.0074 0.3255; O 0.9377 0.4248 0.2724; O 0.1997 0.4551 0.1932; O 0.1054 0.1927 0.1847; O 0.8547 0.1668 0.2079; O 0.0906 0.2582 0.3331; N 0.8750 0.3004 0.0960; N 0.2586 0.4982 0.3705; C 0.1758 0.8949 0.3760; C 0.3931 0.1078 0.4247; C 0.6434 0.7755 0.0470; C 0.8482 0.7208 0.1245; C 0.7061 0.8111 0.3290; C 0.6655 0.9988 0.3756; C 0.7780 0.3471 0.3545; C 0.8176 0.5470 0.3196; C 0.2862 0.6556 0.1706; C 0.4164 0.5187 0.1438; C 0.3784 0.2488 0.2153; C 0.1800 0.0568 0.1050; C 0.5827 0.0370 0.1425; C 0.1132 0.2499 0.4757; C 0.2685 0.0036 0.3493; C 0.8153 0.8184 0.0897; C 0.7830 0.9490 0.3703; C 0.8055 0.4186 0.2909; C 0.2654 0.5236 0.1431; C 0.2193 0.1886 0.1493; C 0.7322 0.1126 0.1301; C 0.1863 0.3129 0.4179; C 0.8664 0.4131 0.0812; C 0.9184 0.2432 0.0299; C 0.2572 0.6193 0.3812; C 0.4139 0.5134 0.3745; C 0.7220 0.2150 0.0938; C 0.2173 0.4473 0.4377; H 0.0889 0.8199 0.3209; H 0.1162 0.9229 0.4157; H 0.2507 0.8603 0.4117; H 0.3403 0.1395 0.4672; H 0.4581 0.1856 0.4044; H 0.4744 0.0777 0.4595; H 0.6224 0.8439 0.0183; H 0.5847 0.7633 0.0935; H 0.5928 0.6878 0.9977; H 0.9725 0.7537 0.1550; H 0.8054 0.6353 0.0743; H 0.7917 0.7005 0.1712; H 0.7930 0.7769 0.3280; H 0.6344 0.7917 0.2640; H 0.6333 0.7617 0.3623; H 0.7228 0.0979 0.4067; H 0.5950 0.9531 0.4111; H 0.5894 0.9830 0.3124; H 0.6669 0.3323 0.3626; H 0.8686 0.3981 0.4159; H 0.7782 0.2576 0.3336; H 0.8386 0.5964 0.2728; H 0.9127 0.6000 0.3790; H 0.7108 0.5430 0.3291; H 0.3288 0.7074 0.1284; H 0.3703 0.7031 0.2339; H 0.1770 0.6577 0.1707; H 0.3992 0.4233 0.1244; H 0.5035 0.5632 0.2066; H 0.4620 0.5662 0.1006; H 0.4110 0.3458 0.2440; H 0.4641 0.2440 0.1868; H 0.3796 0.2007 0.2638; H 0.1891 0.0044 0.1506; H 0.2592 0.0553 0.0706; H 0.0622 0.0112 0.0605; H 0.5919 0.9613 0.1663; H 0.4856 0.9981 0.0833; H 0.5585 0.0943 0.1882; H 0.0901 0.1528 0.4591; H 0.0033 0.2548 0.4700; H 0.1898 0.2938 0.5409; H 0.3255 0.9723 0.3085; H 0.8720 0.8353 0.0420; H 0.8591 0.9677 0.4350; H 0.7045 0.3689 0.2328; H 0.1867 0.4826 0.0772; H 0.2188 0.2404 0.1022; H 0.7574 0.0513 0.0872; H 0.2955 0.3047 0.4249; H 0.8465 0.4604 0.1339; H 0.7721 0.3907 0.0227; H 0.9745 0.4744 0.0760; H 0.9256 0.1599 0.0411; H 0.0313 0.3070 0.0313; H 0.8334 0.2200 0.9675; H 0.2849 0.6558 0.3302; H 0.3425 0.6838 0.4417; H 0.1423 0.6094 0.3783; H 0.4403 0.5477 0.3227; H 0.4203 0.4253 0.3689; H 0.4997 0.5794 0.4346; H 0.6405 0.1782 0.0288; H 0.6805 0.2677 0.1315; H 0.1113 0.4542 0.4397; H 0.3081 0.5015 0.4992"}, "gas": {"Hf2(dmap)2(OiPr)6": {"search": "The learned potential OrbMol-v2 relaxed 40 shaken starts, with any groups turned, and no other isomer tried. DFT relaxed the shape that it has in the crystal's start, and the potential's lowest. They ended within 0.3 kJ/mol.", "ligand_atoms_at_bonding_distance": "Hf has 6 O; Hf has 2 N and 5 O", "dipole_D": 4.54, "structure_Å": "Hf 0.988 0.730 1.125; Hf -0.967 -0.640 -1.090; O 0.035 1.501 2.654; O 2.127 2.199 0.515; O 2.322 -0.306 2.081; O -0.642 -2.462 -1.774; O -2.603 -0.039 -2.043; O -0.699 1.341 -0.282; O 1.188 -0.357 -0.788; O -0.415 -0.957 0.965; N 0.089 0.037 -3.232; N -2.795 -1.818 0.184; C 1.067 1.693 4.826; C -1.427 1.374 4.563; C 4.327 2.973 -0.074; C 3.081 3.899 1.924; C 4.489 -0.120 3.099; C 3.681 -2.292 2.081; C 1.076 -3.864 -0.805; C -0.641 -4.785 -2.427; C -4.203 -0.680 -3.752; C -4.538 1.395 -2.364; C -2.501 2.695 0.653; C -0.467 3.770 -0.350; C 3.478 -0.522 -1.567; C -0.211 -2.405 2.912; C -0.160 1.982 3.960; C 2.960 3.329 0.510; C 3.281 -1.013 2.819; C 0.194 -3.572 -2.018; C -3.507 0.460 -3.000; C -1.415 2.575 -0.414; C 2.094 0.071 -1.798; C -1.137 -1.635 1.981; C -0.511 -0.654 -4.391; C -0.009 1.499 -3.430; C -3.548 -2.760 -0.661; C -3.735 -0.837 0.760; C 1.513 -0.362 -3.133; C -2.111 -2.558 1.264; H 1.966 2.141 4.378; H 1.226 0.604 4.897; H 0.939 2.098 5.842; H -1.305 0.283 4.672; H -2.295 1.564 3.913; H -1.636 1.800 5.558; H 4.220 2.576 -1.096; H 4.812 2.203 0.547; H 4.983 3.858 -0.113; H 2.084 4.125 2.331; H 3.681 4.823 1.931; H 3.565 3.160 2.583; H 4.175 0.793 3.628; H 4.964 0.177 2.149; H 5.236 -0.644 3.716; H 2.793 -2.904 1.865; H 4.384 -2.890 2.682; H 4.164 -2.039 1.124; H 1.827 -4.636 -1.041; H 0.461 -4.232 0.033; H 1.588 -2.947 -0.478; H -1.292 -4.538 -3.280; H -1.277 -5.114 -1.588; H 0.007 -5.628 -2.714; H -4.761 -0.288 -4.617; H -4.921 -1.196 -3.095; H -3.473 -1.420 -4.110; H -4.046 2.214 -1.821; H -5.178 0.843 -1.656; H -5.189 1.831 -3.138; H -3.254 1.903 0.537; H -3.015 3.667 0.576; H -2.044 2.610 1.651; H -0.015 3.850 0.651; H -1.019 4.700 -0.563; H 0.350 3.673 -1.081; H 3.857 -0.202 -0.586; H 4.187 -0.183 -2.341; H 3.433 -1.623 -1.582; H 0.482 -1.715 3.413; H 0.384 -3.138 2.344; H -0.795 -2.939 3.680; H -0.298 3.086 3.906; H 2.497 4.106 -0.139; H 2.831 -1.303 3.796; H 0.864 -3.329 -2.876; H -2.948 1.062 -3.753; H -1.900 2.567 -1.411; H 2.182 1.176 -1.764; H -1.693 -0.890 2.587; H -0.527 -1.734 -4.199; H 0.071 -0.445 -5.310; H -1.539 -0.305 -4.539; H 0.444 2.021 -2.580; H -1.065 1.789 -3.493; H 0.504 1.798 -4.365; H -4.044 -2.201 -1.463; H -4.310 -3.299 -0.064; H -2.851 -3.476 -1.112; H -4.226 -0.298 -0.059; H -3.195 -0.113 1.382; H -4.499 -1.346 1.380; H 2.088 0.061 -3.983; H 1.555 -1.460 -3.202; H -1.545 -3.377 0.791; H -2.849 -2.998 1.967"}, "HfC14H33NO4 (the monomer)": {"search": "The learned potential OrbMol-v2 relaxed 48 shaken starts, with its groups turned and its ligands swung about the metal. DFT relaxed the shape that it has in the crystal's start, and the potential's lowest. The second ended lower, by 1.6 kJ/mol.", "net_unpaired_electrons": 0, "ligand_atoms_at_bonding_distance": "Hf has 1 N and 4 O", "dipole_D": 1.93, "structure_Å": "Hf -0.135 0.039 -0.099; O 0.746 -1.281 1.029; O 1.108 1.205 -1.086; O -0.878 1.311 1.142; O -1.845 -0.597 -0.917; N 0.435 -1.501 -1.949; C 1.923 -0.608 3.026; C 0.071 -2.336 3.083; C 2.745 2.473 0.156; C 2.392 2.813 -2.326; C -2.145 1.418 3.182; C -0.698 3.347 2.405; C -3.134 -2.614 -1.276; C 1.224 -1.741 2.279; C 1.737 2.473 -0.990; C -1.597 2.188 1.982; C -2.017 -1.705 -1.775; C 1.730 -2.181 -1.775; C 0.424 -0.796 -3.246; C -0.685 -2.464 -1.860; H 2.338 -0.961 3.983; H 1.206 0.203 3.232; H 2.745 -0.198 2.419; H -0.419 -3.140 2.514; H -0.679 -1.557 3.297; H 0.427 -2.752 4.039; H 3.240 3.452 0.252; H 3.517 1.706 -0.024; H 2.243 2.244 1.109; H 1.646 2.794 -3.135; H 3.177 2.075 -2.559; H 2.852 3.813 -2.299; H -2.767 0.576 2.843; H -2.757 2.072 3.822; H -1.314 1.018 3.785; H 0.158 2.968 2.985; H -1.252 4.067 3.028; H -0.311 3.876 1.521; H -4.079 -2.055 -1.229; H -2.898 -2.980 -0.264; H -3.273 -3.480 -1.944; H 1.966 -2.543 2.079; H 0.959 3.237 -0.774; H -2.452 2.591 1.401; H -2.295 -1.339 -2.787; H 2.530 -1.427 -1.775; H 1.915 -2.904 -2.594; H 1.738 -2.703 -0.810; H 1.264 -0.093 -3.272; H -0.505 -0.222 -3.356; H 0.507 -1.517 -4.083; H -0.543 -3.039 -0.928; H -0.670 -3.173 -2.715"}}}, "run_times": ["r²SCAN single point on a molecule, to choose its spin, in VASP (106 atoms): 302 s on 32 vCPUs (AMD EPYC).", "rev-vdW-DF2 relaxation of a crystal and its cell in VASP (212 atoms): 1,584 s on 32 vCPUs (AMD EPYC).", "single points on a crystal, up to r²SCAN+rVV10, in VASP (212 atoms): 816 s on 32 vCPUs (AMD EPYC).", "single points on a crystal, up to PBE0, in VASP (212 atoms): 7,241 s on 32 vCPUs (AMD EPYC).", "rev-vdW-DF2 single point on a molecule in its crystal's shape, in VASP (106 atoms): 197 s on 32 vCPUs (AMD EPYC).", "a search of a molecule's shapes, with the learned potential OrbMol-v2, 3 runs (53 to 106 atoms): 310 to 790 s each on 8 vCPUs (AMD EPYC, Intel Xeon).", "rev-vdW-DF2 relaxation of a molecule in VASP, 2 runs (106 atoms): 1,914 to 2,547 s each on 32 vCPUs (AMD EPYC).", "single points on a molecule, up to r²SCAN+rVV10, in VASP (106 atoms): 629 s on 32 vCPUs (AMD EPYC).", "single points on a molecule, up to PBE0, in VASP (106 atoms): 3,193 s on 32 vCPUs (AMD EPYC).", "r²SCAN single point on a molecule, to choose its spin, in VASP (53 atoms): 81 s on 16 vCPUs (AMD EPYC).", "rev-vdW-DF2 relaxation of a molecule in VASP, 2 runs (53 atoms): 945 to 2,761 s each on 16 vCPUs (AMD EPYC).", "single points on a molecule, up to r²SCAN+rVV10, in VASP (53 atoms): 601 s on 16 vCPUs (AMD EPYC).", "single points on a molecule, up to PBE0, in VASP (53 atoms): 557 s on 16 vCPUs (Intel Xeon)."]}